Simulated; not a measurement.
{"material": "amorphous Sb₃₉Ge₂₈Se₃₃", "nominal_atomic_percent": {"Ge": 28.0, "Sb": 39.0, "Se": 33.0}, "how_its_cells_were_made": "A learned potential (a NEP) cooled 6 melts of about 100 atoms (starting temperature 1200 K) at 0.7 K/ps, under 0.3 GPa, and another, PET-MAD, annealed them. VASP, in r²SCAN+rVV10 without spin, then relaxed each glass's atoms and volume at 0 K. The melts were cooled under a load, which was chosen to bring six trial glasses near their measured densities. So fast a quench leaves more disorder than a real glass has, and the composition may really crystallise or unmix.", "cells": 6, "density": {"method": "The volume that VASP's r²SCAN+rVV10 gave after the learned potential's quench.", "known_error": "It was about 4% under the measured density in 32 chalcogenide glasses and films.", "g_per_cm3": 5.43}, "thermal_conductivity": {"method": "Calculated by the harmonic theory of Allen and Feldman, in r²SCAN+rVV10 without spin, by our plane-wave PAW DFT code. That relaxed each cell's atoms again at its volume, to 0.003 eV/Å, and found its force constants by perturbation theory, at 300 eV and Γ. They were interpolated to 4×4×4 wavevectors, with the long-ranged forces of the Born charges. Those forces are left out in cells 1, 2, 3, 5 and 6, and the levels there are smeared by 0.05 eV. A mode's diffusivity sums its couplings to the others by the heat flux, and we gave that sum's delta function a Gaussian's standard deviation of 0.36 to 0.38 meV, which is four spacings of the lower half of the modes. The modes have Bose–Einstein statistics, and the structure is frozen at every temperature. Anharmonicity, the long free paths of sound waves, any electrons' heat and a film's interfaces are left out.", "known_error": "It usually reads low, and it failed its check on changes. For about 35 chalcogenide glasses and films at room temperature, it gave a median of about 0.75 of the measured value, and 0.6 to 1.15 for eight in ten. Most bulk selenides read about 0.7, as did Ge₂Sb₂Te₅, the best-measured film, while one laboratory's films and two Te-rich glasses mostly read high. It followed the changes among bulk Ge–Ga–Se glasses, but among like tellurides it did worse than assuming none. Other temperatures are unchecked, and many such glasses soften or crystallise below 600 K.", "numerical_tests": "In tests on about ten chalcogenide cells, another k-point moved the value at 300 K by up to 4%, and the recommended 500 eV by about 1% at most. Leaving out the Born charges' forces lowered it by 2 to 6%. VASP's force constants, with our own sum, gave 7% more in one cell. Twice the atoms moved GeSe₂'s by −1 ± 3%.", "cautions": ["Some of these results are doubtful; see the notes after them."], "at_300_k_w_per_m_k": 0.176, "its_standard_error_over_the_cells": 0.004, "by_cell_at_300_k_w_per_m_k": {"1": 0.167, "2": 0.174, "3": 0.174, "4": 0.192, "5": 0.185, "6": 0.167}, "thermal_diffusivity_at_300_k_mm2_per_s": 0.127, "by_temperature_w_per_m_k": {"100 K": 0.162, "150 K": 0.17, "200 K": 0.174, "250 K": 0.175, "300 K": 0.176, "400 K": 0.177, "500 K": 0.178, "600 K": 0.178}, "notes_on_the_results": {"cautions": ["In cell 3, some interpolated modes away from Γ are imaginary, and are left out.", "Cell 2: Its response to a field was very uneven, or off by over 10% by the program's estimate, so it was run again without the field."]}}, "minimum_thermal_conductivity": {"method": "Cahill and Pohl's formula, for comparison, with the speeds of sound from Voigt's averages of VASP's r²SCAN+rVV10 elastic constants. For those a learned potential proposed how the ions follow a strain.", "known_error": "It reads high. For about 35 chalcogenides, the value at 300 K was a median 1.3 times the measured one, and 1.1 to 2.1 for eight in ten. Such cells' Young's moduli average about 14% under the measured ones, so the speeds are probably a little low.", "longitudinal_and_transverse_speeds_km_per_s": [2.76, 1.55], "at_300_k_w_per_m_k": 0.34, "at_high_temperature_w_per_m_k": 0.35}, "thermodynamics": {"method": "Our harmonic sums over the same r²SCAN+rVV10 modes of our DFT code, at constant volume.", "known_error": "They weren't checked against measurements. They leave out anharmonicity, expansion, the glass transition and the configurational entropy.", "heat_capacity_j_per_g_k": {"100 K": 0.198, "150 K": 0.229, "200 K": 0.244, "250 K": 0.251, "300 K": 0.255, "400 K": 0.26, "500 K": 0.262, "600 K": 0.263}, "vibrational_entropy_at_300_k_j_per_k_and_mole_of_atoms": 42.9, "zero_point_energy_mev_per_atom": 23.5}, "vibrations": {"method": "Our sums over the same harmonic r²SCAN+rVV10 modes and Allen–Feldman diffusivities of our DFT code, with the cells pooled. A participation ratio is 1 where all atoms share a mode's energy equally.", "known_error": "They weren't checked against measurements. In four cells of various glasses, VASP's wavenumbers agreed within about 5 cm⁻¹ (root mean square). So small a cell describes the lowest band poorly, and overstates a localised mode's participation ratio.", "columns": ["per cent of the modes", "their mean diffusivity in mm²/s", "per cent of the conductivity at 300 K", "their mean participation ratio at Γ", "per cent of the infrared intensity at Γ, by the Born charges of cell 4"], "by_wavenumber_per_cm": {"0 to 20": [1.5, 0.706, 8.8, 0.32, 0.8], "20 to 40": [8.0, 0.331, 21.6, 0.46, 2.9], "40 to 60": [12.4, 0.241, 24.2, 0.49, 5.8], "60 to 80": [13.0, 0.184, 19.4, 0.49, 10.1], "80 to 100": [10.4, 0.133, 11.1, 0.42, 8.9], "100 to 120": [7.1, 0.081, 4.6, 0.3, 7.8], "120 to 140": [6.3, 0.058, 2.9, 0.24, 8.8], "140 to 160": [8.3, 0.042, 2.7, 0.19, 9.9], "160 to 180": [6.6, 0.031, 1.6, 0.16, 13.4], "180 to 200": [6.5, 0.025, 1.2, 0.13, 6.4], "200 to 220": [6.4, 0.017, 0.8, 0.1, 7.6], "220 to 240": [4.6, 0.012, 0.4, 0.08, 5.2], "240 to 260": [4.8, 0.012, 0.4, 0.07, 7.6], "260 to 280": [2.8, 0.008, 0.2, 0.06, 3.7], "280 to 300": [1.0, 0.003, 0.0, 0.04, 0.4], "300 to 320": [0.2, 0.0, 0.0, 0.02, 0.8]}}, "run_times": ["r²SCAN+rVV10 relaxation, perturbation theory and Allen–Feldman sums in our DFT code, 5 runs (97 to 103 atoms): 827 to 1,121 s each on 16 vCPUs (AMD EPYC).", "r²SCAN+rVV10 relaxation, perturbation theory with a field and Allen–Feldman sums in our DFT code, 2 runs (103 atoms): 1,036 to 1,108 s each on 16 vCPUs (AMD EPYC)."]}